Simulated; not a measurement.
{"formula": "(NO2)BF4", "space_group": "P2_1/c", "property": "effective masses", "method": {"name": "r²SCAN+rVV10 without spin–orbit coupling or phonons, as the bare bands' conductivity masses, averaged over each edge's carriers at 300 K", "program": "The DFT code and BoltzTraP2 26.3.1"}, "notes": ["A carrier's mass is the harmonic mean over directions.", "The distance to the next band is the least at one k-point, among the states within 0.1 eV of the edge.", "A density-of-states mass gives the effective density of states at 300 K, and can lie under the conductivity mass where a band isn't parabolic.", "Values are capped at 50 mₑ. A heavier mass is only rough, and the interpolation's noise can make it far too light.", "Coordinates of k are in the reciprocal axes of the conventional cell.", "The remaining notes are on the crystal's structure and ground state.", "In a crystal of molecules, the gap in r²SCAN+rVV10 was typically 35 to 45% narrower than by G₀W₀ in our tests."], "values": {"electron_mass_mₑ": 9.0, "electron_masses_by_direction_mₑ": {"along c": 3.0, "normal to the bc plane": "over 50", "along b": "over 50"}, "electron_density_of_states_mass_mₑ": 25, "effective_density_of_conduction_states_at_300_K_per_cm3": 3.2e+21, "conduction_bottom_at": "zone-boundary point k = (0.5, 0, 0)", "distance_to_the_next_conduction_band_eV": 0.0, "hole_mass_mₑ": 44, "hole_masses_by_direction_mₑ": {"along b": 33, "at 2° from a": 36, "at 2° from the normal to the ab plane": "over 50"}, "hole_density_of_states_mass_mₑ": 29, "effective_density_of_valence_states_at_300_K_per_cm3": 3.9e+21, "valence_top_at": "zone-boundary point k = (0, 0.5, 0)", "distance_to_the_next_valence_band_eV": 0.0}, "structure": {"cell": {"a": 6.394, "b": 6.735, "c": 8.971, "beta": 102.97}, "sites": [["B", "4e", 0.2343, 0.1907, 0.4931], ["N", "4e", 0.2695, 0.7235, 0.2679], ["O", "4e", 0.1717, 0.6591, 0.3443], ["O", "4e", 0.3689, 0.7126, 0.6921], ["F", "4e", 0.0443, 0.2062, 0.9321], ["F", "4e", 0.2149, 0.0911, 0.6265], ["F", "4e", 0.276, 0.0545, 0.3852], ["F", "4e", 0.4037, 0.1728, 0.0295]], "relaxed_in": "r²SCAN+rVV10", "starting_structure": "a measured one from the Crystallography Open Database"}, "ground_state": {"method": "r²SCAN+rVV10", "program": "dft", "energy_above_hull_meV_per_atom": 0, "magnetic_order": "none"}, "notes_on_the_results": {"notes": ["The conduction band comes within 0.02 eV of its bottom at the zone-boundary point k = (0, 0.5, 0) too.", "Electrons, whose edge lies at the zone-boundary point k = (0.5, 0, 0): 3.01 mₑ along c, 730 normal to the bc plane and 1200 along b, with a harmonic mean of 8.97. Their band comes within 0.02 eV of that edge at the zone-boundary point k = (0, 0.5, 0), where the gap counts as direct. Their density-of-states mass, with all bands and valleys, is 25.4 mₑ. Two bands meet at the edge, to within 5 meV.", "Holes, whose edge lies at the zone-boundary point k = (0, 0.5, 0): 33.3 mₑ along b, 35.8 at 2° from a and 95 at 2° from the normal to the ab plane, with a harmonic mean of 43.8. Their density-of-states mass, with all bands and valleys, is 28.9 mₑ. Two bands meet at the edge, to within 5 meV."], "on_the_method": {"known_error": "We have no test on crystals of molecules or on bands as narrow as its electrons' and holes', whose masses depend strongly on the functional, and whose real carriers often hop as small polarons."}}, "run_times": {"this_property": ["r²SCAN+rVV10 single point with band energies, 5 runs (32 atoms, 24 k-points): from 6 s (bands at 48 k-points) to 34 s (bands at 320 k-points) on 16 vCPUs, summing to 96 s.", "r²SCAN+rVV10 single point with band energies (32 atoms, 24 k-points, bands at 1 k-point): 25 s on 4 vCPUs (Intel Xeon).", "BoltzTraP2, band interpolation and Boltzmann transport (32 atoms, 20 bands, 482 irreducible k-points): 9 s on 4 vCPUs (AMD EPYC).", "Together these used 28 vCPU-minutes."]}}